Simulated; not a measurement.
{"formula": "Na3Ce2NpSe6", "space_group": "C2/m", "property": "band gap", "method": {"name": "HSE06, without phonons or spin–orbit coupling", "program": "dft", "known_error": "We have no test on such magnets, and in our tests on four magnetic dioxides of actinides HSE06 missed the measured gap by 0.3 eV on average."}, "notes": ["The least direct gap is taken within one spin.", "Spin–orbit coupling, which is left out, splits a partly filled f shell, and may change this gap markedly.", "Coordinates of k are in the reciprocal axes of the conventional cell.", "The remaining notes are on the crystal's structure and ground state.", "r²SCAN leaves the 4f electron of trivalent Ce at the Fermi level, which can make an insulator a metal. A partly filled 4f shell has several states in r²SCAN, and a calculation can end in one that is up to 0.1 eV per atom above the lowest.", "A partly filled 5f shell has several states in r²SCAN, and a calculation can end in one that is up to 0.1 eV per atom above the lowest, with another gap and another ranking of the magnetic orders.", "The ground state's moments on neptunium are the spins alone, without the orbital moments that spin–orbit coupling brings. The real moments on neptunium, and their order, may be quite different, or they may vanish.", "r²SCAN puts the filled 5f levels of neptunium too high and the empty ones too low, so the real gap may be much wider than r²SCAN's.", "r²SCAN+rVV10 can choose the wrong magnetic order, or give one to a crystal that really has none."], "caution": "The crystal's structure or ground state is in some doubt; see the notes after the results.", "structure": {"cell": {"a": 7.406, "b": 12.854, "c": 7.272, "beta": 109.95}, "sites": [["Na", "2a", 0, 0, 0], ["Na", "4g", 0, 0.3331, 0], ["Ce", "4h", 0, 0.1666, 0.5], ["Np", "2d", 0, 0.5, 0.5], ["Se", "4i", 0.2497, 0, 0.7396], ["Se", "8j", 0.2445, 0.3349, 0.7395]], "relaxed_in": "r²SCAN+rVV10", "starting_structure": "a calculated one from the Alexandria database"}, "values": {"band_gap_eV": 1.93, "gap_type": "indirect", "valence_top_at": "Γ", "conduction_bottom_at": "zone-boundary point k = (0.5, 0.5, −0.5)", "least_direct_gap_eV": 2.2, "least_direct_gap_at": "zone-boundary point k = (0.5, 0.5, −0.5)", "band_gap_with_spin_orbit_eV": null}, "ground_state": {"method": "r²SCAN+rVV10", "program": "dft", "energy_above_hull_meV_per_atom": 0, "band_gap_eV": 0.75, "band_gap_with_spin_orbit_eV": 0.69, "magnetic_order": "ferromagnetic", "kind_of_order_is_decided_in_this_method": false}, "notes_on_the_results": {"notes": ["Both edges belong to the majority spin.", "HSE06 with spin–orbit coupling isn't set up here for magnets. The change that the coupling makes in r²SCAN+rVV10 would leave a gap of 1.87 eV, but what it does to this partly filled shell there needn't hold in HSE06.", "The remaining notes are on the crystal's structure and ground state.", "The magnetic order is undecided, since the runs disagree on how the lowest states rank.", "The magnetic order is in doubt, since the runs that ranked the orders may have filled the orbitals differently.", "A run with spin–orbit coupling can settle in several states, so it was started both afresh and from the saved density of a run without the coupling. The start from the density gives the values with the coupling, since it ended 58 meV per Ce or Np atom below the fresh start, which had a gap of 0.66 eV. These starts can't rule out a still lower state. Each run that read the density was on the DFT code, and its time includes a repeat of the run that saved it."]}, "run_times": {"this_property": ["HSE06 single point with band energies, 2 runs (12 atoms, 3×3×3 k-mesh, bands at 5 k-points, spin-polarised): 17 to 21 min each on 16 vCPUs (Intel Xeon).", "PBEsol+U single point, 2 runs (12 atoms, 8 k-points, spin-polarised): 22 s to 4.0 min each on 4 vCPUs (Intel Xeon).", "PBEsol+U search for the lowest filling of the orbitals (12 atoms, 8 k-points, spin-polarised, light settings): 3.3 min on 4 vCPUs (Intel Xeon).", "Together these used 10 vCPU-hours."]}}